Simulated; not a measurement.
{"formula": "La3PSe6", "space_group": "Cmc2_1", "property": "relaxed structure and formation energy", "method": {"name": "r²SCAN+rVV10", "program": "dft"}, "notes": ["A learned potential took the relaxation's first steps, and DFT finished it. No distortion of lower symmetry was looked for, except any that an order of spins or orbitals brings, so the crystal may be unstable against one.", "The hull is built from a list of measured and predicted phases of these elements, in the same method. Most of those were relaxed by a learned potential and then loosely by DFT, which in a few left the potential's cell as it was.", "A label such as La1 counts that element's sites, in the structure's order.", "The formation energy is relative to double hcp La, black P (measured enthalpies usually start from red P or else from white P, which lies higher) and trigonal Se.", "Our list of phases has no other structure of this formula, so none was compared.", "The gap in r²SCAN+rVV10 is typically 20 to 30% too narrow, by our tests."], "values": {"formation_energy_eV_per_atom": -1.705, "energy_above_hull_meV_per_atom": 133, "cohesive_energy_eV_per_atom": 4.95, "band_gap_eV": 1.71, "gap_is_direct": false, "least_direct_gap_eV": 1.86, "density_g_per_cm3": 5.07, "volume_Å3_per_atom": 30.18, "magnetic_order": "none", "dimensions_of_bonding": 3, "is_polar": true, "nearest_neighbours_Å": {"P–Se": 2.29, "La–Se": 2.93}, "neighbours": {"La1 and La2": "7 Se at 2.93 to 3.28 Å", "P": "3 Se (2 at 2.29 and 1 at 2.37 Å)", "Se1": "3 La (2 at 2.93 and 1 at 2.98 Å)", "Se2": "1 P at 2.37 Å and 4 La (2 at 3.13 and 2 at 3.28 Å)", "Se3": "4 La at 2.94 to 3.05 Å", "Se4": "1 P at 2.29 Å and 3 La (1 at 3.09, 1 at 3.12 and 1 at 3.16 Å)"}, "lowest_mixture_of_other_formulas": [{"formula": "LaSe2", "space_group": "P2_1/c", "share_of_atoms": 0.9, "formation_energy_eV_per_atom": -2.043, "structure_is_from": "the Materials Project"}, {"formula": "P", "share_of_atoms": 0.1}], "energy_above_that_mixture_meV_per_atom": 133}, "structure": {"cell": {"a": 11.411, "b": 14.042, "c": 7.535}, "sites": [["La", "4a", 0, 0.1045, 0], ["La", "8b", 0.1868, 0.3999, 0.0688], ["P", "4a", 0, 0.3186, 0.6541], ["Se", "4a", 0, 0.2813, 0.2193], ["Se", "4a", 0, 0.4698, 0.794], ["Se", "8b", 0.161, 0.0228, 0.2853], ["Se", "8b", 0.1595, 0.2454, 0.7796]], "relaxed_in": "r²SCAN+rVV10", "before_relaxation": {"source": "a calculated one from the Alexandria database", "space_group": "Cmc2_1", "cell": {"a": 11.484, "b": 14.188, "c": 7.599}, "sites": [["La", "4a", 0, 0.1053, 0], ["La", "8b", 0.1869, 0.4009, 0.0615], ["P", "4a", 0, 0.313, 0.6521], ["Se", "4a", 0, 0.2852, 0.2135], ["Se", "4a", 0, 0.4661, 0.7821], ["Se", "8b", 0.1604, 0.0208, 0.2819], ["Se", "8b", 0.1608, 0.2432, 0.7822]]}}, "notes_on_the_results": {"notes": ["Through its 7 Se, La1 shares edges with 8 La and 1 P, and corners with 2 La. Through its 7 Se, La2 shares a face with 1 La, edges with 5 La and 1 P, and corners with 5 La and 2 P. Through its 3 Se, P shares edges with 3 La, and corners with 4 La.", "No moments survive from a start with parallel spins.", "The band gap is indirect, from a point near k = (0, 0, 0.28) to Γ. At their nearest, the two edges' k-points lie 0.23 Å⁻¹ apart. The least direct gap lies at a point near k = (0, 0.43, 0.24). Here k is in the reciprocal axes of the conventional cell."], "on_the_method": {"known_error": "On compounds with a large volume per atom in our tests, it missed measured formation enthalpies by 0.06 eV per atom and volumes by 1.7% on average. Its competing phases and elements may have used any of our builds. Put on one zero, their energies agreed within 0.13 meV per atom in nine of ten, but about one magnetic run in fifty ended in another state."}}, "run_times": {"relaxation_and_ground_state": ["The learned potential PET-MAD, first guess at the structure, which DFT may not use (20 atoms): 11 s on 4 vCPUs (Intel Xeon).", "r²SCAN+rVV10 single point, 2 runs (20 atoms): 18 s (3×3×3 k-mesh, spin-polarised) and 32 s (72 k-points) on 16 vCPUs.", "r²SCAN+rVV10 relaxation (20 atoms, 3×3×3 k-mesh, 6 steps): 18 s on 16 vCPUs (AMD EPYC).", "r²SCAN+rVV10 single point with band energies, 3 runs (20 atoms, 3×3×3 k-mesh): from 21 s (bands at 28 k-points) to 64 s (bands at 47 k-points) on 16 vCPUs, summing to 1.9 min.", "Together these used 49 vCPU-minutes."]}}